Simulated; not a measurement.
{"formula": "CuAu5Al4", "space_group": "Immm", "property": "orbital make-up of the electronic states", "method": {"name": "r²SCAN, with Löwdin's projections of the states", "program": "our DFT code", "known_error": "In our tests on 61 crystals, our DFT code and VASP agreed within 0.05 eV on a centre and 1 point on a share nine times in ten, but another choice of orbitals often changes a share by 10 to 60% of itself, and typically moves a centre by 0.1 eV, or by 0.3 for an early metal's d and 0.7 for a metal's p."}, "notes": ["Our DFT code projects the states on free atoms' orbitals, made orthogonal by Löwdin's method, and our own script averages over energy, so counts and shares are approximate.", "A shell's centre is the mean energy of the middle 80% of its filled states, over all its element's atoms, and its marks are the means around their 10% and 90% points. Its count includes its share of the bonds, so a formally empty shell has one too.", "Energies are from the Fermi level, and states are counted down to −12 eV, or −17 for Al 3p. A shell may have gaps between its marks, so its centre is a mean and needn't be a level. Weight in a distant band can pull a mark far out, and the centre too.", "Densities of states are of both spins, and are converged to about 5%, except beside narrow peaks and in dips. Those at the Fermi level are averaged over about 0.1 eV, so beside a steep edge they take in its tail.", "The rest of the states lies in shells that aren't named, such as most elements' outer s, or in no orbital, as between the atoms. Most metals' empty p shells aren't projected on, so their neighbours' counts and shares take in part of that weight.", "These states are calculated without spin–orbit coupling, which would split Au 5d."], "values": {"filled_shells": {"Cu 3d": {"electrons_per_atom": 9.8, "centre_eV": -3.4, "lower_mark_eV": -4.7, "upper_mark_eV": -2.5}, "Au 5d": {"electrons_per_atom": 9.6, "centre_eV": -5.49, "lower_mark_eV": -7.2, "upper_mark_eV": -3.6}, "Al 3p": {"electrons_per_atom": 2.4, "centre_eV": -4.2, "lower_mark_eV": -8.2, "upper_mark_eV": -0.7}}, "states_at_the_fermi_level_per_eV_per_atom": 0.23, "mean_states_per_eV_per_atom_in_ranges_from_the_fermi_level": {"−1.5 to 0 eV": 0.31, "−0.3 to 0 eV": 0.25, "0 to 0.3 eV": 0.22, "0 to 1.5 eV": 0.23}, "shares_at_the_fermi_level_percent": {"Al 3p": 50, "Au 5d": 15, "Cu 3d": 3, "the rest": 32}, "states_at_the_fermi_level_per_eV_per_atom_of_its_element": {"Cu 3d": 0.068, "Au 5d": 0.07, "Al 3p": 0.29}}, "structure": {"cell": {"a": 4.101, "b": 7.811, "c": 10.418}, "sites": [["Cu", "2a", 0, 0, 0], ["Au", "2c", 0.5, 0.5, 0], ["Au", "8l", 0, 0.3158, 0.3463], ["Al", "4g", 0, 0.309, 0], ["Al", "4i", 0, 0, 0.2457]], "relaxed_in": "r²SCAN", "starting_structure": "a calculated one from the Alexandria database"}, "ground_state": {"method": "r²SCAN", "program": "our DFT code", "energy_above_hull_meV_per_atom": 79, "magnetic_order": "none"}, "notes_on_the_results": {"notes": ["Within 1.5 eV of the Fermi level the density of states, per eV and atom and averaged over about 0.1 eV, is highest (0.39) at −1.15 eV. Within 1.5 eV of the Fermi level it is lowest (0.19) at +1.35 eV."]}, "run_times": {"this_property": ["Our DFT code, r²SCAN single point with density of states (10 atoms, 10×10×10 k-mesh, 18×18×18 k-mesh for the density of states): 63 s on 16 vCPUs (AMD EPYC)."]}}